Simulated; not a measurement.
{"material": "amorphous Ta₀.₇Zr₀.₃O₂.₃₅ on GaN", "family": "amorphous insulators on GaN and silicon carbide", "design": {"channel": "GaN", "host": "Ta", "guest": "Zr", "share": 0.3, "nitrogen": 0}, "what": "one periodic stack of amorphous Ta₀.₇Zr₀.₃O₂.₃₅ and GaN(0001), with two interfaces", "formula": "Ga120Ta22Zr9H18N120O82", "method": "Quenched from the melt with the learned potential PET-MAD, and partly relaxed in r²SCAN with the channel's inner planes held. The barriers use this stack's line-up, HSE06 edges for the channel, and dielectric-dependent PBE0 edges for the vibrating glass. The channel is two mirrored halves, whose backs are capped with hydrogen and face each other across a gap.", "check_against_measurements": {"summary": "Barriers for holes were compared with 18 photoemission values from three groups, mostly of simple oxides on GaN. A change of insulator within one group's values was 0.63 eV off, against 1.03 eV for predicting no change, but among the metal oxides alone it was hardly better than predicting no change. Barriers for electrons failed the same check (1.6 eV off, no better than no change), and oxynitrides, the interface's own dipole and the other properties are unchecked.", "properties": {"barrier for holes": {"bar": "missed, with an error in a change of 0.63 eV, where 0.5 was allowed and predicting no change gives 1.03", "least_change_taken_as_resolved": "0.65 eV"}}, "failed": {"barrier for electrons": "an error in a change of 1.63 eV, against a bar of 0.50 and 1.60 for predicting no change"}}, "known_limit": "Against 12 measured cases on GaN and SiC, ten of this method's conduction edges were within about 0.8 eV, as often high as low. MgO's was about 3 eV too low, and that of an oxide of Al and Ti 1.5 eV too high. So a change in the barrier for electrons between insulators was no better than predicting none.", "caveats": ["By our own rule, a cell is partly crystallised if its cations' strongest Bragg peak is over half a perfect crystal's. Glassy ones have 0.15 to 0.4 of it, and some lie between.", "The hybrid's gaps of these glasses can miss those of real films by about 2 eV either way. Silica's is 9.9 eV against a measured 8.9 (Afanas'ev and Stesmans, 2000), and MgO's barriers on GaN are 2.3 eV for holes and 0.1 for electrons, against a measured 1.2 and 2.8 (Supardan and colleagues, 2019)."], "against_photoemission": "This very pair wasn't compared. In the check's Ta₂O₅ on GaN, the insulator's conduction edge over the channel's valence edge is 0.78 eV above one group's measured value, and the barrier for holes is 0.44 eV above one group's measured value. This design may miss by another amount.", "quench_ps": 13.8, "partly_crystallised": false, "strongest_bragg_peak_of_the_cations": 0.459, "barriers_ev": {"electrons": 0.985, "holes": 1.406}, "r2scan_gap_at_one_k_point_ev": 2.397, "largest_force_left_ev_angstrom": 0.126, "structure_from_learned_potential": {"lattice_angstrom": [[9.567, 5.524, 0.0], [-9.567, 5.524, 0.0], [0.0, 0.0, 47.747]], "sites_fractional": [["Ga", 0.9936, 0.4907, 0.586], ["Ga", 0.1597, 0.8244, 0.5876], ["Ga", 0.0034, 0.0018, 0.5899], ["Ga", 0.1608, 0.3278, 0.5878], ["Ga", 0.3294, 0.661, 0.5877], ["Ga", 0.3342, 0.1689, 0.586], ["Ga", 0.4982, 0.5009, 0.587], ["Ga", 0.6644, 0.832, 0.5887], ["Ga", 0.499, 0.9999, 0.5879], ["Ga", 0.6666, 0.3344, 0.5875], ["Ga", 0.8315, 0.6738, 0.5887], ["Ga", 0.8282, 0.1611, 0.5844], ["N", 0.163, 0.6603, 0.5736], ["N", 0.3291, 0.9955, 0.5756], ["N", 0.165, 0.1646, 0.5737], ["N", 0.3269, 0.4947, 0.5743], ["N", 0.4959, 0.83, 0.5751], ["N", 0.502, 0.3356, 0.5738], ["N", 0.6644, 0.668, 0.5737], ["N", 0.8341, 0.9945, 0.5742], ["N", 0.6622, 0.1668, 0.5733], ["N", 0.8326, 0.5048, 0.5751], ["N", 0.0007, 0.8359, 0.5746], ["N", 0.9963, 0.3279, 0.5727], ["Ga", 0.1666, 0.6659, 0.5331], ["Ga", 0.3326, 0.9989, 0.5338], ["Ga", 0.1654, 0.166, 0.5333], ["Ga", 0.3322, 0.4992, 0.5335], ["Ga", 0.4998, 0.8326, 0.5338], ["Ga", 0.5007, 0.3342, 0.5331], ["Ga", 0.6668, 0.6673, 0.5334], ["Ga", 0.834, 0.9983, 0.5335], ["Ga", 0.6657, 0.1669, 0.5329], ["Ga", 0.8332, 0.5013, 0.5337], ["Ga", 0.9999, 0.8341, 0.5338], ["Ga", 0.0004, 0.3328, 0.5326], ["N", 0.0, 0.5, 0.5198], ["N", 0.1667, 0.8333, 0.5198], ["N", 0.0, 0.0, 0.5198], ["N", 0.1667, 0.3333, 0.5198], ["N", 0.3333, 0.6667, 0.5198], ["N", 0.3333, 0.1667, 0.5198], ["N", 0.5, 0.5, 0.5198], ["N", 0.6667, 0.8333, 0.5198], ["N", 0.5, 0.0, 0.5198], ["N", 0.6667, 0.3333, 0.5198], ["N", 0.8333, 0.6667, 0.5198], ["N", 0.8333, 0.1667, 0.5198], ["Ga", 0.0, 0.5, 0.4788], ["Ga", 0.1667, 0.8333, 0.4788], ["Ga", 0.0, 0.0, 0.4788], ["Ga", 0.1667, 0.3333, 0.4788], ["Ga", 0.3333, 0.6667, 0.4788], ["Ga", 0.3333, 0.1667, 0.4788], ["Ga", 0.5, 0.5, 0.4788], ["Ga", 0.6667, 0.8333, 0.4788], ["Ga", 0.5, 0.0, 0.4788], ["Ga", 0.6667, 0.3333, 0.4788], ["Ga", 0.8333, 0.6667, 0.4788], ["Ga", 0.8333, 0.1667, 0.4788], ["N", 0.1667, 0.6667, 0.4654], ["N", 0.3333, 1.0, 0.4654], ["N", 0.1667, 0.1667, 0.4654], ["N", 0.3333, 0.5, 0.4654], ["N", 0.5, 0.8333, 0.4654], ["N", 0.5, 0.3333, 0.4654], ["N", 0.6667, 0.6667, 0.4654], ["N", 0.8333, 1.0, 0.4654], ["N", 0.6667, 0.1667, 0.4654], ["N", 0.8333, 0.5, 0.4654], ["N", 0.0, 0.8333, 0.4654], ["N", 1.0, 0.3333, 0.4654], ["Ga", 0.1667, 0.6667, 0.4244], ["Ga", 0.3333, 1.0, 0.4244], ["Ga", 0.1667, 0.1667, 0.4244], ["Ga", 0.3333, 0.5, 0.4244], ["Ga", 0.5, 0.8333, 0.4244], ["Ga", 0.5, 0.3333, 0.4244], ["Ga", 0.6667, 0.6667, 0.4244], ["Ga", 0.8333, 1.0, 0.4244], ["Ga", 0.6667, 0.1667, 0.4244], ["Ga", 0.8333, 0.5, 0.4244], ["Ga", 0.0, 0.8333, 0.4244], ["Ga", 1.0, 0.3333, 0.4244], ["N", 0.0, 0.5, 0.411], ["N", 0.1667, 0.8333, 0.411], ["N", 0.0, 0.0, 0.411], ["N", 0.1667, 0.3333, 0.411], ["N", 0.3333, 0.6667, 0.411], ["N", 0.3333, 0.1667, 0.411], ["N", 0.5, 0.5, 0.411], ["N", 0.6667, 0.8333, 0.411], ["N", 0.5, 0.0, 0.411], ["N", 0.6667, 0.3333, 0.411], ["N", 0.8333, 0.6667, 0.411], ["N", 0.8333, 0.1667, 0.411], ["Ga", 0.0, 0.5, 0.37], ["Ga", 0.1667, 0.8333, 0.37], ["Ga", 0.0, 0.0, 0.37], ["Ga", 0.1667, 0.3333, 0.37], ["Ga", 0.3333, 0.6667, 0.37], ["Ga", 0.3333, 0.1667, 0.37], ["Ga", 0.5, 0.5, 0.37], ["Ga", 0.6667, 0.8333, 0.37], ["Ga", 0.5, 0.0, 0.37], ["Ga", 0.6667, 0.3333, 0.37], ["Ga", 0.8333, 0.6667, 0.37], ["Ga", 0.8333, 0.1667, 0.37], ["N", 0.1667, 0.6667, 0.3566], ["N", 0.3333, 1.0, 0.3566], ["N", 0.1667, 0.1667, 0.3566], ["N", 0.3333, 0.5, 0.3566], ["N", 0.5, 0.8333, 0.3566], ["N", 0.5, 0.3333, 0.3566], ["N", 0.6667, 0.6667, 0.3566], ["N", 0.8333, 1.0, 0.3566], ["N", 0.6667, 0.1667, 0.3566], ["N", 0.8333, 0.5, 0.3566], ["N", 0.0, 0.8333, 0.3566], ["N", 1.0, 0.3333, 0.3566], ["H", 0.3333, 1.0, 0.3353], ["H", 0.1667, 0.1667, 0.3353], ["H", 0.3333, 0.5, 0.3353], ["H", 0.5, 0.8333, 0.3353], ["H", 0.6667, 0.6667, 0.3353], ["H", 0.6667, 0.1667, 0.3353], ["H", 0.8333, 0.5, 0.3353], ["H", 0.0, 0.8333, 0.3353], ["H", 1.0, 0.3333, 0.3353], ["Ga", 0.0042, 0.4954, 0.9991], ["Ga", 0.168, 0.8326, 0.0002], ["Ga", 0.0015, 0.9974, 0.0005], ["Ga", 0.1653, 0.3261, 0.0032], ["Ga", 0.3357, 0.6661, 0.9996], ["Ga", 0.3339, 0.1652, 0.0003], ["Ga", 0.504, 0.4989, 0.9998], ["Ga", 0.6678, 0.8297, 0.9984], ["Ga", 0.4993, 0.996, 0.0008], ["Ga", 0.6662, 0.3305, 0.0027], ["Ga", 0.842, 0.6588, 0.9969], ["Ga", 0.8318, 0.1621, 0.0029], ["N", 0.1682, 0.6654, 0.0128], ["N", 0.335, 0.9994, 0.0138], ["N", 0.1682, 0.1614, 0.0149], ["N", 0.3355, 0.4988, 0.0132], ["N", 0.5017, 0.8309, 0.0132], ["N", 0.4991, 0.3311, 0.0141], ["N", 0.6751, 0.6655, 0.0116], ["N", 0.8328, 0.9943, 0.0134], ["N", 0.663, 0.162, 0.0151], ["N", 0.8368, 0.4938, 0.0137], ["N", 0.9999, 0.8294, 0.0128], ["N", 0.9993, 0.329, 0.0146], ["Ga", 0.167, 0.6666, 0.0539], ["Ga", 0.3337, 0.0002, 0.0544], ["Ga", 0.1671, 0.1655, 0.055], ["Ga", 0.3344, 0.5004, 0.0542], ["Ga", 0.5005, 0.8331, 0.0541], ["Ga", 0.4994, 0.333, 0.0546], ["Ga", 0.6688, 0.6669, 0.0531], ["Ga", 0.833, 0.9984, 0.0543], ["Ga", 0.6656, 0.1658, 0.0552], ["Ga", 0.8344, 0.5001, 0.0542], ["Ga", 0.9995, 0.8322, 0.0538], ["Ga", 0.9997, 0.3335, 0.055], ["N", 0.0, 0.5, 0.0678], ["N", 0.1667, 0.8333, 0.0678], ["N", 0.0, 0.0, 0.0678], ["N", 0.1667, 0.3333, 0.0678], ["N", 0.3333, 0.6667, 0.0678], ["N", 0.3333, 0.1667, 0.0678], ["N", 0.5, 0.5, 0.0678], ["N", 0.6667, 0.8333, 0.0678], ["N", 0.5, 0.0, 0.0678], ["N", 0.6667, 0.3333, 0.0678], ["N", 0.8333, 0.6667, 0.0678], ["N", 0.8333, 0.1667, 0.0678], ["Ga", 0.0, 0.5, 0.1088], ["Ga", 0.1667, 0.8333, 0.1088], ["Ga", 0.0, 0.0, 0.1088], ["Ga", 0.1667, 0.3333, 0.1088], ["Ga", 0.3333, 0.6667, 0.1088], ["Ga", 0.3333, 0.1667, 0.1088], ["Ga", 0.5, 0.5, 0.1088], ["Ga", 0.6667, 0.8333, 0.1088], ["Ga", 0.5, 0.0, 0.1088], ["Ga", 0.6667, 0.3333, 0.1088], ["Ga", 0.8333, 0.6667, 0.1088], ["Ga", 0.8333, 0.1667, 0.1088], ["N", 0.1667, 0.6667, 0.1222], ["N", 0.3333, 1.0, 0.1222], ["N", 0.1667, 0.1667, 0.1222], ["N", 0.3333, 0.5, 0.1222], ["N", 0.5, 0.8333, 0.1222], ["N", 0.5, 0.3333, 0.1222], ["N", 0.6667, 0.6667, 0.1222], ["N", 0.8333, 1.0, 0.1222], ["N", 0.6667, 0.1667, 0.1222], ["N", 0.8333, 0.5, 0.1222], ["N", 0.0, 0.8333, 0.1222], ["N", 1.0, 0.3333, 0.1222], ["Ga", 0.1667, 0.6667, 0.1632], ["Ga", 0.3333, 1.0, 0.1632], ["Ga", 0.1667, 0.1667, 0.1632], ["Ga", 0.3333, 0.5, 0.1632], ["Ga", 0.5, 0.8333, 0.1632], ["Ga", 0.5, 0.3333, 0.1632], ["Ga", 0.6667, 0.6667, 0.1632], ["Ga", 0.8333, 1.0, 0.1632], ["Ga", 0.6667, 0.1667, 0.1632], ["Ga", 0.8333, 0.5, 0.1632], ["Ga", 0.0, 0.8333, 0.1632], ["Ga", 1.0, 0.3333, 0.1632], ["N", 0.0, 0.5, 0.1766], ["N", 0.1667, 0.8333, 0.1766], ["N", 0.0, 0.0, 0.1766], ["N", 0.1667, 0.3333, 0.1766], ["N", 0.3333, 0.6667, 0.1766], ["N", 0.3333, 0.1667, 0.1766], ["N", 0.5, 0.5, 0.1766], ["N", 0.6667, 0.8333, 0.1766], ["N", 0.5, 0.0, 0.1766], ["N", 0.6667, 0.3333, 0.1766], ["N", 0.8333, 0.6667, 0.1766], ["N", 0.8333, 0.1667, 0.1766], ["Ga", 0.0, 0.5, 0.2176], ["Ga", 0.1667, 0.8333, 0.2176], ["Ga", 0.0, 0.0, 0.2176], ["Ga", 0.1667, 0.3333, 0.2176], ["Ga", 0.3333, 0.6667, 0.2176], ["Ga", 0.3333, 0.1667, 0.2176], ["Ga", 0.5, 0.5, 0.2176], ["Ga", 0.6667, 0.8333, 0.2176], ["Ga", 0.5, 0.0, 0.2176], ["Ga", 0.6667, 0.3333, 0.2176], ["Ga", 0.8333, 0.6667, 0.2176], ["Ga", 0.8333, 0.1667, 0.2176], ["N", 0.1667, 0.6667, 0.231], ["N", 0.3333, 1.0, 0.231], ["N", 0.1667, 0.1667, 0.231], ["N", 0.3333, 0.5, 0.231], ["N", 0.5, 0.8333, 0.231], ["N", 0.5, 0.3333, 0.231], ["N", 0.6667, 0.6667, 0.231], ["N", 0.8333, 1.0, 0.231], ["N", 0.6667, 0.1667, 0.231], ["N", 0.8333, 0.5, 0.231], ["N", 0.0, 0.8333, 0.231], ["N", 1.0, 0.3333, 0.231], ["H", 0.3333, 1.0, 0.2523], ["H", 0.1667, 0.1667, 0.2523], ["H", 0.3333, 0.5, 0.2523], ["H", 0.5, 0.8333, 0.2523], ["H", 0.6667, 0.6667, 0.2523], ["H", 0.6667, 0.1667, 0.2523], ["H", 0.8333, 0.5, 0.2523], ["H", 0.0, 0.8333, 0.2523], ["H", 1.0, 0.3333, 0.2523], ["Ta", 0.1316, 0.6195, 0.6435], ["O", 0.6822, 0.3515, 0.626], ["O", 0.6111, 0.7638, 0.8947], ["O", 0.6844, 0.9639, 0.7841], ["O", 0.1159, 0.5247, 0.9098], ["Ta", 0.0176, 0.5436, 0.708], ["Ta", 0.6989, 0.2357, 0.8353], ["O", 0.041, 0.4821, 0.9615], ["O", 0.0586, 0.1932, 0.8218], ["O", 0.8552, 0.4004, 0.7286], ["O", 0.6646, 0.0244, 0.9153], ["O", 0.5251, 0.4651, 0.8929], ["Zr", 0.1869, 0.7082, 0.8869], ["O", 0.3302, 0.1658, 0.9605], ["O", 0.6827, 0.737, 0.6744], ["O", 0.3133, 0.8917, 0.7172], ["Zr", 0.1397, 0.8988, 0.7019], ["O", 0.3853, 0.6013, 0.9133], ["O", 0.6241, 0.0982, 0.7446], ["O", 0.5451, 0.3137, 0.7539], ["O", 0.5293, 0.0706, 0.8423], ["O", 0.1848, 0.7121, 0.68], ["O", 0.3365, 0.1989, 0.6236], ["O", 0.2555, 0.8437, 0.8543], ["O", 0.376, 0.5938, 0.6896], ["Ta", 0.1453, 0.1879, 0.7454], ["O", 0.897, 0.5138, 0.6737], ["O", 0.3883, 0.2514, 0.8231], ["O", 0.6505, 0.314, 0.9635], ["O", 0.5136, 0.8857, 0.6795], ["O", 0.977, 0.0981, 0.7698], ["Ta", 0.664, 0.1726, 0.9428], ["Zr", 0.7313, 0.5439, 0.8786], ["Ta", 0.6526, 0.0022, 0.65], ["O", 0.4099, 0.822, 0.8016], ["Ta", 0.8828, 0.0786, 0.803], ["O", 0.4689, 0.7986, 0.7404], ["Zr", 0.5203, 0.8031, 0.9304], ["O", 0.8226, 0.2953, 0.9192], ["O", 0.1946, 0.0348, 0.9165], ["Ta", 0.8444, 0.1439, 0.8979], ["O", 0.6676, 0.8638, 0.6273], ["Ta", 0.2146, 0.3958, 0.6992], ["O", 0.2934, 0.4103, 0.8593], ["O", 0.5933, 0.6278, 0.8504], ["Ta", 0.4439, 0.2127, 0.7874], ["O", 0.8985, 0.6313, 0.9621], ["O", 0.6416, 0.8216, 0.9601], ["Ta", 0.2568, 0.3189, 0.8238], ["Ta", 0.7155, 0.3683, 0.6636], ["Ta", 0.8439, 0.8506, 0.654], ["O", 0.4933, 0.9988, 0.9602], ["Ta", 0.3205, 0.9951, 0.936], ["O", 0.1913, 0.5671, 0.7218], ["Zr", 0.5052, 0.3643, 0.9326], ["O", 0.8387, 0.9212, 0.8249], ["O", 0.4991, 0.5425, 0.6234], ["O", 0.2688, 0.2059, 0.7762], ["O", 0.9684, 0.8375, 0.678], ["O", 0.0225, 0.2016, 0.9154], ["Ta", 0.4439, 0.5727, 0.8765], ["O", 0.7372, 0.4022, 0.8543], ["Ta", 0.6611, 0.2709, 0.7323], ["O", 0.8539, 0.9931, 0.8823], ["Ta", 0.4262, 0.8628, 0.8397], ["O", 0.0653, 0.2879, 0.7278], ["Zr", 0.9243, 0.5251, 0.9317], ["O", 0.8331, 0.0222, 0.6652], ["O", 0.8269, 0.7277, 0.625], ["O", 0.3051, 0.4552, 0.8004], ["O", 0.8128, 0.1443, 0.622], ["O", 0.6022, 0.8835, 0.8473], ["O", 0.0247, 0.0251, 0.9626], ["O", 0.2349, 0.0563, 0.6739], ["O", 0.7512, 0.2061, 0.6669], ["O", 0.3052, 0.3326, 0.7249], ["O", 0.8199, 0.2082, 0.8107], ["O", 0.3442, 0.6617, 0.9606], ["O", 0.6166, 0.4577, 0.6726], ["O", 0.1154, 0.7558, 0.6246], ["O", 0.1169, 0.0266, 0.7284], ["O", 0.7237, 0.4727, 0.9175], ["O", 0.4971, 0.1641, 0.9212], ["Zr", 0.9604, 0.2487, 0.6519], ["O", 0.9918, 0.4532, 0.6251], ["Ta", 0.7417, 0.8322, 0.8599], ["O", 0.1571, 0.3062, 0.965], ["O", 0.7842, 0.1491, 0.966], ["Zr", 0.5127, 0.5544, 0.6628], ["O", 0.3029, 0.3345, 0.9237], ["O", 0.2918, 0.6439, 0.6269], ["O", 0.0292, 0.0159, 0.6299], ["O", 0.6281, 0.2866, 0.8037], ["O", 0.1264, 0.2893, 0.6258], ["Ta", 0.5196, 0.9309, 0.7692], ["Ta", 0.205, 0.1725, 0.6502], ["O", 0.3517, 0.6854, 0.8629], ["O", 0.0787, 0.4407, 0.6756], ["O", 0.0847, 0.2115, 0.6787], ["Ta", 0.1449, 0.159, 0.937], ["O", 0.4192, 0.0379, 0.7802], ["O", 0.3322, 0.8495, 0.9139], ["O", 0.325, 0.3607, 0.6691], ["O", 0.8444, 0.7428, 0.8683], ["O", 0.0215, 0.697, 0.7218], ["O", 0.5237, 0.0109, 0.6263], ["Ta", 0.3696, 0.7665, 0.7048], ["O", 0.8177, 0.2127, 0.8649], ["Zr", 0.2162, 0.4807, 0.9394], ["O", 0.5178, 0.487, 0.962], ["O", 0.5943, 0.2493, 0.6974], ["O", 0.9865, 0.6485, 0.8964], ["O", 0.2034, 0.8711, 0.9625]]}, "structure_after_r2scan": {"lattice_angstrom": [[9.567, 5.524, 0.0], [-9.567, 5.524, 0.0], [0.0, 0.0, 47.747]], "sites_fractional": [["Ga", 0.995, 0.4937, 0.586], ["Ga", 0.1608, 0.8272, 0.5873], ["Ga", 0.0046, 0.004, 0.5898], ["Ga", 0.1612, 0.33, 0.5876], ["Ga", 0.3309, 0.6634, 0.5876], ["Ga", 0.335, 0.1717, 0.586], ["Ga", 0.499, 0.5033, 0.587], ["Ga", 0.6652, 0.8342, 0.5889], ["Ga", 0.5001, 0.0025, 0.5878], ["Ga", 0.6676, 0.3368, 0.5874], ["Ga", 0.8322, 0.6768, 0.5886], ["Ga", 0.8291, 0.1634, 0.5844], ["N", 0.1643, 0.6627, 0.5736], ["N", 0.3302, 0.9984, 0.5757], ["N", 0.1657, 0.1669, 0.5736], ["N", 0.3277, 0.4968, 0.5742], ["N", 0.4972, 0.8327, 0.5751], ["N", 0.5029, 0.338, 0.5739], ["N", 0.6652, 0.6704, 0.5737], ["N", 0.835, 0.9968, 0.5744], ["N", 0.6633, 0.1692, 0.5732], ["N", 0.8338, 0.5074, 0.5752], ["N", 0.0018, 0.8381, 0.5744], ["N", 0.9969, 0.3305, 0.5728], ["Ga", 0.1667, 0.6662, 0.5331], ["Ga", 0.3328, 0.9994, 0.5338], ["Ga", 0.1655, 0.1662, 0.5332], ["Ga", 0.3322, 0.4993, 0.5334], ["Ga", 0.5, 0.833, 0.5338], ["Ga", 0.5009, 0.3346, 0.5331], ["Ga", 0.6669, 0.6677, 0.5334], ["Ga", 0.834, 0.9984, 0.5336], ["Ga", 0.6659, 0.1672, 0.5328], ["Ga", 0.8334, 0.5018, 0.5337], ["Ga", 0.0001, 0.8345, 0.5337], ["Ga", 0.0004, 0.3332, 0.5325], ["N", 0.0, 0.5, 0.5198], ["N", 0.1667, 0.8333, 0.5198], ["N", 0.0, 0.0, 0.5198], ["N", 0.1667, 0.3333, 0.5198], ["N", 0.3333, 0.6667, 0.5198], ["N", 0.3333, 0.1667, 0.5198], ["N", 0.5, 0.5, 0.5198], ["N", 0.6667, 0.8333, 0.5198], ["N", 0.5, 0.0, 0.5198], ["N", 0.6667, 0.3333, 0.5198], ["N", 0.8333, 0.6667, 0.5198], ["N", 0.8333, 0.1667, 0.5198], ["Ga", 0.0, 0.5, 0.4788], ["Ga", 0.1667, 0.8333, 0.4788], ["Ga", 0.0, 0.0, 0.4788], ["Ga", 0.1667, 0.3333, 0.4788], ["Ga", 0.3333, 0.6667, 0.4788], ["Ga", 0.3333, 0.1667, 0.4788], ["Ga", 0.5, 0.5, 0.4788], ["Ga", 0.6667, 0.8333, 0.4788], ["Ga", 0.5, 0.0, 0.4788], ["Ga", 0.6667, 0.3333, 0.4788], ["Ga", 0.8333, 0.6667, 0.4788], ["Ga", 0.8333, 0.1667, 0.4788], ["N", 0.1667, 0.6667, 0.4654], ["N", 0.3333, 1.0, 0.4654], ["N", 0.1667, 0.1667, 0.4654], ["N", 0.3333, 0.5, 0.4654], ["N", 0.5, 0.8333, 0.4654], ["N", 0.5, 0.3333, 0.4654], ["N", 0.6667, 0.6667, 0.4654], ["N", 0.8333, 1.0, 0.4654], ["N", 0.6667, 0.1667, 0.4654], ["N", 0.8333, 0.5, 0.4654], ["N", 0.0, 0.8333, 0.4654], ["N", 1.0, 0.3333, 0.4654], ["Ga", 0.1667, 0.6667, 0.4244], ["Ga", 0.3333, 1.0, 0.4244], ["Ga", 0.1667, 0.1667, 0.4244], ["Ga", 0.3333, 0.5, 0.4244], ["Ga", 0.5, 0.8333, 0.4244], ["Ga", 0.5, 0.3333, 0.4244], ["Ga", 0.6667, 0.6667, 0.4244], ["Ga", 0.8333, 1.0, 0.4244], ["Ga", 0.6667, 0.1667, 0.4244], ["Ga", 0.8333, 0.5, 0.4244], ["Ga", 0.0, 0.8333, 0.4244], ["Ga", 1.0, 0.3333, 0.4244], ["N", 0.0, 0.5, 0.411], ["N", 0.1667, 0.8333, 0.411], ["N", 0.0, 0.0, 0.411], ["N", 0.1667, 0.3333, 0.411], ["N", 0.3333, 0.6667, 0.411], ["N", 0.3333, 0.1667, 0.411], ["N", 0.5, 0.5, 0.411], ["N", 0.6667, 0.8333, 0.411], ["N", 0.5, 0.0, 0.411], ["N", 0.6667, 0.3333, 0.411], ["N", 0.8333, 0.6667, 0.411], ["N", 0.8333, 0.1667, 0.411], ["Ga", 0.0, 0.5, 0.37], ["Ga", 0.1667, 0.8333, 0.37], ["Ga", 0.0, 0.0, 0.37], ["Ga", 0.1667, 0.3333, 0.37], ["Ga", 0.3333, 0.6667, 0.37], ["Ga", 0.3333, 0.1667, 0.37], ["Ga", 0.5, 0.5, 0.37], ["Ga", 0.6667, 0.8333, 0.37], ["Ga", 0.5, 0.0, 0.37], ["Ga", 0.6667, 0.3333, 0.37], ["Ga", 0.8333, 0.6667, 0.37], ["Ga", 0.8333, 0.1667, 0.37], ["N", 0.1667, 0.6667, 0.3566], ["N", 0.3333, 1.0, 0.3566], ["N", 0.1667, 0.1667, 0.3566], ["N", 0.3333, 0.5, 0.3566], ["N", 0.5, 0.8333, 0.3566], ["N", 0.5, 0.3333, 0.3566], ["N", 0.6667, 0.6667, 0.3566], ["N", 0.8333, 1.0, 0.3566], ["N", 0.6667, 0.1667, 0.3566], ["N", 0.8333, 0.5, 0.3566], ["N", 0.0, 0.8333, 0.3566], ["N", 1.0, 0.3333, 0.3566], ["H", 0.3333, 1.0, 0.3353], ["H", 0.1667, 0.1667, 0.3353], ["H", 0.3333, 0.5, 0.3353], ["H", 0.5, 0.8333, 0.3353], ["H", 0.6667, 0.6667, 0.3353], ["H", 0.6667, 0.1667, 0.3353], ["H", 0.8333, 0.5, 0.3353], ["H", 0.0, 0.8333, 0.3353], ["H", 1.0, 0.3333, 0.3353], ["Ga", 0.0043, 0.4976, 0.9999], ["Ga", 0.1682, 0.8355, 0.0001], ["Ga", 0.002, 0.0012, 0.9999], ["Ga", 0.1665, 0.3294, 0.0026], ["Ga", 0.3359, 0.6691, 0.0001], ["Ga", 0.3343, 0.1683, 0.0003], ["Ga", 0.5038, 0.501, 0.9993], ["Ga", 0.6673, 0.8318, 0.9977], ["Ga", 0.4996, 0.9988, 0.0006], ["Ga", 0.6667, 0.3334, 0.0029], ["Ga", 0.8429, 0.6629, 0.9972], ["Ga", 0.8313, 0.1642, 0.0027], ["N", 0.1685, 0.6684, 0.013], ["N", 0.3358, 0.0023, 0.0137], ["N", 0.1686, 0.1647, 0.0146], ["N", 0.3359, 0.5014, 0.0131], ["N", 0.5026, 0.8339, 0.0131], ["N", 0.4995, 0.3339, 0.014], ["N", 0.6747, 0.6677, 0.0113], ["N", 0.8327, 0.9962, 0.013], ["N", 0.6631, 0.1644, 0.015], ["N", 0.8375, 0.4972, 0.0137], ["N", 0.001, 0.8337, 0.0127], ["N", 0.0, 0.3303, 0.0144], ["Ga", 0.1669, 0.6671, 0.0541], ["Ga", 0.3339, 0.0006, 0.0544], ["Ga", 0.1669, 0.1659, 0.0549], ["Ga", 0.3344, 0.5007, 0.0542], ["Ga", 0.5008, 0.8337, 0.0541], ["Ga", 0.4992, 0.3334, 0.0546], ["Ga", 0.6687, 0.6673, 0.0531], ["Ga", 0.833, 0.9985, 0.0541], ["Ga", 0.6655, 0.1661, 0.0552], ["Ga", 0.8344, 0.5005, 0.0544], ["Ga", 0.9997, 0.833, 0.0537], ["Ga", 0.9999, 0.3334, 0.0549], ["N", 0.0, 0.5, 0.0678], ["N", 0.1667, 0.8333, 0.0678], ["N", 0.0, 0.0, 0.0678], ["N", 0.1667, 0.3333, 0.0678], ["N", 0.3333, 0.6667, 0.0678], ["N", 0.3333, 0.1667, 0.0678], ["N", 0.5, 0.5, 0.0678], ["N", 0.6667, 0.8333, 0.0678], ["N", 0.5, 0.0, 0.0678], ["N", 0.6667, 0.3333, 0.0678], ["N", 0.8333, 0.6667, 0.0678], ["N", 0.8333, 0.1667, 0.0678], ["Ga", 0.0, 0.5, 0.1088], ["Ga", 0.1667, 0.8333, 0.1088], ["Ga", 0.0, 0.0, 0.1088], ["Ga", 0.1667, 0.3333, 0.1088], ["Ga", 0.3333, 0.6667, 0.1088], ["Ga", 0.3333, 0.1667, 0.1088], ["Ga", 0.5, 0.5, 0.1088], ["Ga", 0.6667, 0.8333, 0.1088], ["Ga", 0.5, 0.0, 0.1088], ["Ga", 0.6667, 0.3333, 0.1088], ["Ga", 0.8333, 0.6667, 0.1088], ["Ga", 0.8333, 0.1667, 0.1088], ["N", 0.1667, 0.6667, 0.1222], ["N", 0.3333, 1.0, 0.1222], ["N", 0.1667, 0.1667, 0.1222], ["N", 0.3333, 0.5, 0.1222], ["N", 0.5, 0.8333, 0.1222], ["N", 0.5, 0.3333, 0.1222], ["N", 0.6667, 0.6667, 0.1222], ["N", 0.8333, 1.0, 0.1222], ["N", 0.6667, 0.1667, 0.1222], ["N", 0.8333, 0.5, 0.1222], ["N", 0.0, 0.8333, 0.1222], ["N", 1.0, 0.3333, 0.1222], ["Ga", 0.1667, 0.6667, 0.1632], ["Ga", 0.3333, 1.0, 0.1632], ["Ga", 0.1667, 0.1667, 0.1632], ["Ga", 0.3333, 0.5, 0.1632], ["Ga", 0.5, 0.8333, 0.1632], ["Ga", 0.5, 0.3333, 0.1632], ["Ga", 0.6667, 0.6667, 0.1632], ["Ga", 0.8333, 1.0, 0.1632], ["Ga", 0.6667, 0.1667, 0.1632], ["Ga", 0.8333, 0.5, 0.1632], ["Ga", 0.0, 0.8333, 0.1632], ["Ga", 1.0, 0.3333, 0.1632], ["N", 0.0, 0.5, 0.1766], ["N", 0.1667, 0.8333, 0.1766], ["N", 0.0, 0.0, 0.1766], ["N", 0.1667, 0.3333, 0.1766], ["N", 0.3333, 0.6667, 0.1766], ["N", 0.3333, 0.1667, 0.1766], ["N", 0.5, 0.5, 0.1766], ["N", 0.6667, 0.8333, 0.1766], ["N", 0.5, 0.0, 0.1766], ["N", 0.6667, 0.3333, 0.1766], ["N", 0.8333, 0.6667, 0.1766], ["N", 0.8333, 0.1667, 0.1766], ["Ga", 0.0, 0.5, 0.2176], ["Ga", 0.1667, 0.8333, 0.2176], ["Ga", 0.0, 0.0, 0.2176], ["Ga", 0.1667, 0.3333, 0.2176], ["Ga", 0.3333, 0.6667, 0.2176], ["Ga", 0.3333, 0.1667, 0.2176], ["Ga", 0.5, 0.5, 0.2176], ["Ga", 0.6667, 0.8333, 0.2176], ["Ga", 0.5, 0.0, 0.2176], ["Ga", 0.6667, 0.3333, 0.2176], ["Ga", 0.8333, 0.6667, 0.2176], ["Ga", 0.8333, 0.1667, 0.2176], ["N", 0.1667, 0.6667, 0.231], ["N", 0.3333, 1.0, 0.231], ["N", 0.1667, 0.1667, 0.231], ["N", 0.3333, 0.5, 0.231], ["N", 0.5, 0.8333, 0.231], ["N", 0.5, 0.3333, 0.231], ["N", 0.6667, 0.6667, 0.231], ["N", 0.8333, 1.0, 0.231], ["N", 0.6667, 0.1667, 0.231], ["N", 0.8333, 0.5, 0.231], ["N", 0.0, 0.8333, 0.231], ["N", 1.0, 0.3333, 0.231], ["H", 0.3333, 1.0, 0.2523], ["H", 0.1667, 0.1667, 0.2523], ["H", 0.3333, 0.5, 0.2523], ["H", 0.5, 0.8333, 0.2523], ["H", 0.6667, 0.6667, 0.2523], ["H", 0.6667, 0.1667, 0.2523], ["H", 0.8333, 0.5, 0.2523], ["H", 0.0, 0.8333, 0.2523], ["H", 1.0, 0.3333, 0.2523], ["Ta", 0.1369, 0.6287, 0.6435], ["O", 0.6832, 0.3565, 0.6259], ["O", 0.6009, 0.7752, 0.8939], ["O", 0.676, 0.9849, 0.7841], ["O", 0.1109, 0.544, 0.9114], ["Ta", 0.0177, 0.5539, 0.7081], ["Ta", 0.6918, 0.2455, 0.8348], ["O", 0.0372, 0.4838, 0.9621], ["O", 0.0545, 0.2008, 0.8215], ["O", 0.8558, 0.4151, 0.7292], ["O", 0.6629, 0.032, 0.9153], ["O", 0.5417, 0.4931, 0.8904], ["Zr", 0.1859, 0.7239, 0.8863], ["O", 0.3307, 0.1722, 0.9606], ["O", 0.6858, 0.7458, 0.6743], ["O", 0.3145, 0.9058, 0.7166], ["Zr", 0.1405, 0.9137, 0.7025], ["O", 0.3763, 0.6103, 0.9127], ["O", 0.6176, 0.114, 0.7442], ["O", 0.5427, 0.3347, 0.7527], ["O", 0.5136, 0.0905, 0.8412], ["O", 0.1882, 0.7213, 0.6799], ["O", 0.3369, 0.2084, 0.6234], ["O", 0.2463, 0.8657, 0.8555], ["O", 0.3774, 0.6052, 0.6894], ["Ta", 0.1402, 0.2006, 0.7459], ["O", 0.8981, 0.5229, 0.6736], ["O", 0.4036, 0.2928, 0.8212], ["O", 0.6549, 0.322, 0.9638], ["O", 0.5155, 0.8953, 0.6797], ["O", 0.9687, 0.1111, 0.7689], ["Ta", 0.6648, 0.1798, 0.943], ["Zr", 0.7574, 0.5577, 0.8799], ["Ta", 0.6537, 0.0112, 0.6501], ["O", 0.401, 0.8408, 0.8019], ["Ta", 0.8784, 0.0948, 0.8027], ["O", 0.4657, 0.8125, 0.7409], ["Zr", 0.5155, 0.8118, 0.9304], ["O", 0.8224, 0.3031, 0.9194], ["O", 0.1916, 0.0395, 0.9164], ["Ta", 0.8407, 0.1491, 0.8971], ["O", 0.6697, 0.8725, 0.6275], ["Ta", 0.2169, 0.4074, 0.6991], ["O", 0.2885, 0.4225, 0.8575], ["O", 0.5566, 0.6603, 0.8453], ["Ta", 0.447, 0.2357, 0.7864], ["O", 0.9007, 0.6413, 0.9621], ["O", 0.6376, 0.825, 0.9595], ["Ta", 0.252, 0.3346, 0.821], ["Ta", 0.7158, 0.3777, 0.6636], ["Ta", 0.8458, 0.8604, 0.6538], ["O", 0.4932, 0.0039, 0.96], ["Ta", 0.3196, 0.006, 0.9365], ["O", 0.1934, 0.5811, 0.7219], ["Zr", 0.5066, 0.3753, 0.9311], ["O", 0.8211, 0.9332, 0.8239], ["O", 0.502, 0.551, 0.6231], ["O", 0.2611, 0.2263, 0.7778], ["O", 0.9716, 0.8506, 0.6779], ["O", 0.0214, 0.2096, 0.9148], ["Ta", 0.4382, 0.5793, 0.8758], ["O", 0.7332, 0.4126, 0.8526], ["Ta", 0.6604, 0.2884, 0.7323], ["O", 0.8472, 0.9994, 0.8812], ["Ta", 0.4146, 0.881, 0.8401], ["O", 0.0651, 0.3025, 0.7271], ["Zr", 0.9222, 0.5294, 0.9329], ["O", 0.8364, 0.0323, 0.6649], ["O", 0.8308, 0.7399, 0.6244], ["O", 0.2812, 0.4702, 0.7988], ["O", 0.8147, 0.1529, 0.622], ["O", 0.5937, 0.917, 0.8494], ["O", 0.0252, 0.0357, 0.9621], ["O", 0.2376, 0.0679, 0.6741], ["O", 0.7523, 0.2145, 0.6668], ["O", 0.3032, 0.3427, 0.7251], ["O", 0.8216, 0.2267, 0.811], ["O", 0.3407, 0.6694, 0.961], ["O", 0.6201, 0.471, 0.6716], ["O", 0.1206, 0.7644, 0.6245], ["O", 0.1159, 0.04, 0.7291], ["O", 0.7221, 0.4783, 0.9189], ["O", 0.4978, 0.1741, 0.9215], ["Zr", 0.9613, 0.2584, 0.6518], ["O", 0.9958, 0.4623, 0.6251], ["Ta", 0.7194, 0.8417, 0.8582], ["O", 0.1678, 0.3188, 0.964], ["O", 0.7842, 0.1539, 0.9659], ["Zr", 0.5136, 0.5664, 0.6625], ["O", 0.3064, 0.3373, 0.9209], ["O", 0.2957, 0.6506, 0.6268], ["O", 0.0336, 0.0251, 0.6298], ["O", 0.6297, 0.2951, 0.8012], ["O", 0.127, 0.2971, 0.6257], ["Ta", 0.5111, 0.9482, 0.7691], ["Ta", 0.2063, 0.1822, 0.6501], ["O", 0.3379, 0.7022, 0.8634], ["O", 0.0809, 0.4516, 0.6757], ["O", 0.0868, 0.2225, 0.6784], ["Ta", 0.1449, 0.1681, 0.9361], ["O", 0.4081, 0.0554, 0.779], ["O", 0.33, 0.8612, 0.9136], ["O", 0.3271, 0.372, 0.6689], ["O", 0.8135, 0.7409, 0.864], ["O", 0.0237, 0.7093, 0.7213], ["O", 0.5247, 0.0166, 0.6261], ["Ta", 0.3693, 0.7779, 0.705], ["O", 0.805, 0.2175, 0.865], ["Zr", 0.2136, 0.4929, 0.9395], ["O", 0.5131, 0.4906, 0.9613], ["O", 0.596, 0.2629, 0.697], ["O", 0.9677, 0.6451, 0.8944], ["O", 0.2026, 0.8776, 0.9626]]}, "definitions": "The barrier for holes is the channel's valence edge less the insulator's, and that for electrons is the insulator's conduction edge less the channel's. By our own rule, the glass's valence edge passes over one filled level for every 20 anions, which in oxides usually puts it 0.2 to 0.7 eV under the highest, and with nitrogen can put it further. Its conduction edge passes over up to as many empty levels that are spread over fewer than ten atoms.", "run_times": ["r²SCAN and HSE06 on the channel's crystal (4 atoms): 11 s on 16 vCPUs (Intel Xeon).", "melt, quench and vibrations of the glass with PET-MAD, 6 runs (97 atoms): 1,960 to 2,048 s each on 4 vCPUs (AMD EPYC).", "r²SCAN relaxation of the glass in the DFT code, 6 runs (97 atoms): 258 to 1,275 s each on 16 vCPUs (AMD EPYC, Intel Xeon).", "levels of the glass in the DFT code, once with HSE06 and twice with dielectric-dependent PBE0, 6 runs (97 atoms): 197 to 772 s each on 16 vCPUs (AMD EPYC, Intel Xeon).", "melt and quench of the insulator on the channel with PET-MAD, 10 runs (281 atoms): 1,054 to 2,757 s each on 16 vCPUs (AMD EPYC, Intel Xeon).", "r²SCAN relaxation of the stack in the DFT code, 10 runs (371 atoms): 693 to 1,557 s each on 16 vCPUs (Intel Xeon)."]}